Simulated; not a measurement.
{"formula": "AgCuZnSnTe4", "space_group": "I-4", "property": "point defect", "of": {"defect": "N on Te's site"}, "method": {"name": "HSE06 supercell at one k-point, with the atoms held where r²SCAN+rVV10 left them after a search in PBEsol, and corrected for its size", "program": "VASP 6.6.1, with our DFT code for the band gap and the permittivities, and pydefect 0.10.1 for the correction", "known_error": "Only two deep acceptors' levels were checked, which were 0.06 and 0.13 eV deeper than measured; those tests had no host whose gap r²SCAN closes."}, "notes": ["Charges from +1 to −1 were calculated, in a supercell of 48 atoms whose images lie 11.6 Å apart. There, at one mean-value k-point, away from Γ, VASP relaxed ten defect structures with PBEsol, and then, with r²SCAN+rVV10, the best at each charge that the defect held. A relaxation stops, often at its first step in the second functional, once it is predicted to gain under 4 meV more in the first or 8 meV in the second, and that gain is counted. One that runs out of steps may have up to 50 meV left. The size correction (after Kumagai and Oba) uses a static permittivity of 10.8 to 11.4 by axis, from our DFT code's perturbation theory with r²SCAN. That functional gives this crystal next to no gap, so the permittivity is a rough one, from a coarse k-mesh that avoids the points of high symmetry, and with the response to a field in HSE06.", "A shallow level's depth isn't the hybrid's own, since the model takes its mass and permittivity from the study in r²SCAN.", "The remaining notes are on the crystal's structure and ground state.", "r²SCAN+rVV10 puts Cu's and Ag's filled d levels too high, so such a compound's gap is typically 0.6 to 1.1 eV too narrow, and can close."], "caution": "Some of these results are doubtful; see the notes after them.", "values": {"host_band_gap_eV": 0.44, "stable_charges": [0, -1], "transition_levels": [{"charges": "0/-1", "above_valence_band_eV": 0.06, "below_conduction_band_eV": 0.38, "kind": "shallow acceptor"}]}, "structure": {"cell": {"a": 6.198, "c": 12.423}, "sites": [["Ag", "2a", 0, 0, 0], ["Cu", "2b", 0, 0, 0.5], ["Zn", "2c", 0, 0.5, 0.25], ["Sn", "2d", 0, 0.5, 0.75], ["Te", "8g", 0.2263, 0.2468, 0.3807]], "relaxed_in": "r²SCAN+rVV10", "starting_structure": "a calculated one from the Open Quantum Materials Database"}, "ground_state": {"method": "r²SCAN+rVV10", "program": "our DFT code", "energy_above_hull_meV_per_atom": 26, "magnetic_order": "none"}, "notes_on_the_results": {"notes": ["VASP then ran HSE06 on two of the defect's structures and on the perfect cell, with the atoms held. Those are the states that were stable in r²SCAN or might become so, and the hybrid hasn't tested any other charge. The valence-band top is the perfect cell's highest level, moved by r²SCAN's step from its k-point to the true top, and the gap of 0.4 eV is HSE06's by our DFT code. Spin–orbit coupling is left out, and may narrow that gap by up to a few tenths of an eV.", "As the Fermi level rises through the gap, the defect's charge goes from 0 to −1. (0/−1) is shallow: no deeper state of its hole was found, and a hydrogen-like model with a calculated band mass of 0.53 free-electron masses binds it by roughly 0.058 eV. No positive state was found to be stable in the gap.", "Counting from the valence-band top, the study from r²SCAN+rVV10's energies, in the same gap, has (0/−1) shallow, about 0.058 eV from the valence-band top by a hydrogen-like model.", "At a charge of −1, it has 1 Cu at 1.95 Å, 1 Zn at 1.97 Å, 1 Sn at 2.07 Å and 1 Ag at 2.25 Å, where Te had 1 Cu at 2.55 Å, 1 Zn at 2.66 Å, 1 Ag at 2.75 Å and 1 Sn at 2.80 Å, and lies 0.3 Å off the site, and one Cu atom has moved 0.7 Å towards the defect's site.", "In HSE06 some of the charge is in a band at a charge of 0, so that state is left out.", "These further numbers aren't settled. A state at a charge of 0 isn't counted, since some of the charge is in a band. If it is counted, then by HSE06's own states, at 0 and −1, (0/−1) lies 0.11 eV inside the valence band. The energy of so spread a hole depends on the cell. At its one k-point, the perfect crystal's highest filled level lies 0.35 eV below the valence-band top, and the hole gains up to 0.09 eV by exchange with itself.", "With so narrow a gap in r²SCAN the bands are far from parabolic, so the band mass is rough, and so is a shallow level's depth. Only the nearest neighbours are listed, so longer bonds may be left out.", "In r²SCAN+rVV10 the crystal's bands meet or nearly do, so its step to the valence-band top is rough."]}, "run_times": {"this_property": ["Our DFT code, r²SCAN single point, 2 runs (8 atoms): 9 s (36 k-points) and 49 s (432 k-points) on 4 vCPUs (Intel Xeon).", "Our DFT code, r²SCAN single point with band energies, 3 runs (8 atoms): from 30 s (75 k-points, bands at 4 k-points) to 54 s (200 k-points, bands at 143 k-points) on 4 vCPUs, summing to 1.9 min.", "Our DFT code, r²SCAN single point with band energies (8 atoms, 200 k-points, bands at 476 k-points): 4 s on one H100 GPU.", "Our DFT code, HSE06 single point with band energies, 2 runs (8 atoms, 75 k-points): 65 s (bands at 3 k-points) and 1.9 min (bands at 2 k-points) on 16 vCPUs (AMD EPYC).", "Our DFT code, HSE06 single point (8 atoms, 75 k-points): 60 s on 16 vCPUs (Intel Xeon 6975P-C).", "Our DFT code, r²SCAN DFPT permittivity and Born charges with their ground state, stopped by an error (8 atoms, 32 k-points): 14 s on 16 vCPUs (AMD EPYC).", "Our DFT code, HSE06 DFPT permittivity and Born charges with their ground state (8 atoms, 32 k-points): 26 min on 16 vCPUs (Intel Xeon 6975P-C).", "Our DFT code, r²SCAN DFPT Γ-point phonons with their ground state (8 atoms, 32 k-points): 63 min on 4 vCPUs (Intel Xeon 6975P-C).", "pydefect, finite-size charge corrections, 10 runs: 2 to 3 s each on 4 vCPUs, summing to 29 s.", "Its runs, timed or not, include those on the perfect crystal, and the semilocal search for the defect's structures."]}}